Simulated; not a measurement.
{"formula": "PdAgAu6", "space_group": "Amm2", "property": "Bader charges", "method": {"name": "r²SCAN, with Bader's analysis of the density", "program": "our DFT code", "known_error": "In our tests on over 100 crystals, our DFT code's and VASP's mean charges of an element differed by 0.01 e in the median, and by about 0.3 e at most, in perchlorates, where our DFT code's match a calculation with all the electrons."}, "notes": ["A Bader charge is not an oxidation state: in a salt it's usually smaller, and in an alloy it also counts how the atoms share the space.", "Our own script averages the atoms' charges, and gives any maximum of the density on a bond between two like atoms of a non-metal or metalloid to those atoms.", "Electrons between the atoms, as in an electride, count as an atom's unless the density has a maximum there.", "The values leave out spin–orbit coupling."], "structure": {"cell": {"a": 4.8, "b": 5.734, "c": 9.975}, "sites": [["Pd", "2a", 0, 0, 0], ["Ag", "2b", 0.5, 0, 0.3349], ["Au", "2a", 0, 0, 0.5001], ["Au", "2b", 0.5, 0, 0.8367], ["Au", "4d", 0, 0.2499, 0.7501], ["Au", "4e", 0.5, 0.2476, 0.0841]], "relaxed_in": "r²SCAN", "starting_structure": "a calculated one from the Alexandria database"}, "values": {"mean_charges_e": {"Pd": 0.08, "Ag": 0.32, "Au": -0.07}, "mean_basin_volumes_Å3": {"Pd": 15.5, "Ag": 14.9, "Au": 17.8}}, "ground_state": {"method": "r²SCAN", "program": "our DFT code", "energy_above_hull_meV_per_atom": 11, "magnetic_order": "none"}, "notes_on_the_results": {"notes": ["The remaining notes are on the crystal's structure and ground state.", "The crystal's structure is within 0.1 Å of space group P-6m2.", "The crystal lies 11 meV per atom above another structure of this formula, one from Alexandria in space group P4/mmm."]}, "run_times": {"this_property": ["Our DFT code, r²SCAN single point with Bader charges (8 atoms, 720 k-points): 40 s on 4 vCPUs (AMD EPYC)."]}}